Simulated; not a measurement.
{"formula": "NaN3", "space_group": "C2/m", "property": "refractive index and optical absorption", "method": {"name": "r²SCAN by independent particles, moved to HSE06's gap, without excitons, local fields, phonons or spin–orbit coupling", "program": "dft", "known_error": "In our tests on 54 crystals with direct gaps over 1.2 eV, it missed the refractive index measured below the gap by 3% on average, while Abbe numbers were about a quarter too high, and absorption near the edge was often only half the measured."}, "notes": ["Local fields, which are strong in a molecule or a molecular ion, would lower the index most along its bonds, and can halve the birefringence.", "Coordinates of k are in the reciprocal axes of the conventional cell.", "The remaining notes are on the crystal's structure and ground state.", "r²SCAN makes azides too stable beside N₂. So an azide can seem stable though the real one would release energy by giving off N₂.", "The gap in r²SCAN is typically 20 to 30% too narrow, by our tests."], "structure": {"cell": {"a": 6.126, "b": 3.651, "c": 5.2, "beta": 105.74}, "sites": [["Na", "2a", 0, 0, 0], ["N", "2d", 0, 0.5, 0.5], ["N", "4i", 0.3941, 0, 0.2753]], "relaxed_in": "r²SCAN", "starting_structure": "a calculated one from the Materials Project"}, "values": {"refractive_index_at_long_wavelengths": 1.68, "electronic_permittivity": 2.98, "refractive_index_at_589_nm": 1.71, "refractive_index_at_589_nm_by_polarisation": {"along b": 1.4, "at 16° from a": 1.4, "at 32° from c": 2.33}, "birefringence_at_long_wavelengths": 0.86, "birefringence_at_589_nm": 0.933, "abbe_number": 31, "onset_of_direct_absorption_at_1_per_μm_eV": 6.04, "onset_above_band_gap_eV": 0.69, "onset_of_direct_absorption_at_10_per_μm_eV": 6.15, "direct_absorption_at_589_nm_per_μm": 0, "efficiency_of_an_ideal_solar_cell_0.5_μm_thick_by_direct_absorption_percent": 0.0}, "measured": ["Measured on NaN3 (R-3m): electronic permittivity 2.2.", "Measured on NaN3 (R-3m): refractive index 1.52 (along c).", "Measured on NaN3 (R-3m): refractive index 1.38 (in the basal plane).", "Measured on NaN3 (R-3m): size of the birefringence 0.36 (at 589 nm)."], "ground_state": {"method": "r²SCAN", "program": "dft", "energy_above_hull_meV_per_atom": 0, "magnetic_order": "none"}, "notes_on_the_results": {"notes": ["Every transition is moved up by 0.89 eV, which makes the least direct gap 5.80 eV, as in HSE06. The band gap in HSE06 is 5.35 eV, and without phonons nothing is absorbed between the two.", "The transition across r²SCAN's least direct gap, at the zone-boundary point k = (1, 0, −0.5), is weak: its Kane energy 2|p|²/m is 0.02 eV, as a mean over polarisations. The first transition at that point whose mean Kane energy is 1 eV or more lies 0.35 eV higher.", "Some polarisation reaches 1 per μm at 5.99 eV, and at 6.26 eV all of them do, a spread of 0.26 eV. The first polarisation lies nearly perpendicular to the ab plane and the last along b, 90° apart.", "Up to 13 eV, the mean ε₂, smoothed by 0.1 eV, has peaks of 16 at 6.9 eV, 0.70 at 10.9 eV and 3.2 at 12.5 eV.", "The mean indices, the absorption, its onsets and the efficiency are from n and k averaged over the three principal polarisations, whose permittivities are the eigenvalues of the complex tensor. The electronic permittivity is the mean of those eigenvalues in the static limit, and so needn't be the mean index squared.", "The onsets share the error of HSE06's gap. In our tests on crystals other than halides to which it gave 4 to 6 eV, HSE06 missed 14 measured band gaps by 0.4 eV on average, nearly always too narrow, and 28 edges of absorption by as much, either way."]}, "run_times": {"this_property": ["HSE06 single point with band energies (4 atoms, 90 k-points, bands at 4 k-points): 6 s on 16 vCPUs (AMD EPYC).", "r²SCAN single point with independent-particle optics (4 atoms, 300 k-points, 25 bands, k·p interpolation between the k-points): 17 s on 4 vCPUs (AMD EPYC).", "r²SCAN single point with independent-particle optics (4 atoms, 300 k-points, 1 k-point for the optics, 9 empty bands): 4 s on 4 vCPUs (AMD EPYC).", "Together these used 3.0 vCPU-minutes."]}}